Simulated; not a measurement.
{"title": "Infrared bands of the groups that end AlN(10-10), with one NH₂ on each top Al and one H on each top N", "sort": "a face's ending", "surface": "AlN(10-10), with one NH₂ on each top Al and one H on each top N", "series": [{"series": "faces that are ended with NHₓ", "what_changes": "the surface", "here": "AlN(10-10), with one NH₂ on each top Al and one H on each top N"}], "method": {"structures": "The slab was cut from the bulk crystal, with 4 bilayers and the same ending on its back. That and the lowest 2 bilayers are held. The best arrangements from annealing with the learned potential PET-MAD-S were at most 0.01 eV lower in DFT. r²SCAN+rVV10 in our DFT code relaxed the slab. The periodic cell is 10.56 by 9.95 Å at 118°, with about 10 Å of vacuum along z. For this record each method relaxed all but the 72 held atoms again, in that same cell, by our quasi-Newton optimiser on VASP's forces, to 0.015 eV/Å unless a doubt says otherwise.", "dft": "Plane-wave PAW DFT in VASP 6.6.1, with a cutoff of 520 eV, the Γ point alone, Gaussian smearing of 0.01 eV, a dipole correction, and no spin unless a note says so. A value is r²SCAN+rVV10's unless it names another method.", "vibrations": "Each method's force constants are from central differences of its forces, at ±0.03 Å, or ±0.015 Å for an H on C, N, O, F or another H. Only the atoms whose positions are listed move: the top's ending groups, and usually the atoms that hold them. The others are held in place, and atoms that a translation of the slab relates share their constants.", "bands": "A band gathers nearby modes with one assignment, and gives their summed intensity and their mean wavenumber, weighted by the intensities of r²SCAN+rVV10's modes. Another method's modes, and those with every moving H replaced by D, are matched by overlap, and left out where that is poor. Modes under 300 cm⁻¹ aren't given, nor the slab's own, nor most that are dark because like groups move out of phase. A band's coupling is the kinetic energy that the held neighbours would have as free masses, as a share of its own. It's stated from 4%, where the band is less sure, and the band is left out from 8%, or from 30% for a ligand's own motion. Some that are given still lie among the slab's own phonons, and would mix with them.", "assignments": "Our code makes the assignments, by each bond's share of the potential energy and the bends' kinetic energies. Shares are rough for bends, and for bonds in a ring or a bridge, so a name with a share under half is unsure too. “On” lists a group's bonded neighbours, and a dash says nothing of a bond's order. Symmetric and antisymmetric compare a bridge's bonds to like atoms, and otherwise the like bonds of the atom that is named first. A skeletal bend changes the directions of the named atom's bonds to heavy atoms. Its share is scaled down above 1100 cm⁻¹, where such motion is mostly recoil. A group is called hydrogen-bonded if its H points towards a C, N, O or F within 2.2 Å, and weakly so within 2.6 Å. Those limits are 2.3 and 2.9 Å for a heavier chalcogen or halogen, and 1.8 and 2.05 Å for a hydride. A force constant is the Cartesian one between the bond's two atoms, along the bond, and not a valence one.", "intensities": "An intensity is the usual double-harmonic one, per mole of cells, for only the named directions of the field. The normal one is from the slope of the whole cell's dipole, so it includes the slab's screening, and is that for a field in the vacuum. That slope is found from the forces in fields of ±0.1 V/Å. The in-plane one sums both directions, from PBEsol's Born charges by perturbation theory, with no dipole correction. These are rough on so few k-points, and what their sum misses zero by is taken off the slab's own heavy atoms. ", "anharmonicity": "“With anharmonicity” is an estimate for stretches of H, which takes each bond as a Morse oscillator whose exponent is from DFT's forces at ±0.06 Å, with one exponent for all of a carbon's H. It's rough for hydrogen-bonded groups."}, "known_errors": ["Against 31 measured bands of groups on semiconductors, r²SCAN+rVV10's wavenumbers (with anharmonicity for stretches of H, and otherwise harmonic) are a median 0.6% off, or 12 cm⁻¹, with 12 too high. 30 are within 6%, and the worst is 7% off. Of 23 differences of 20 cm⁻¹ or more between like bands, 23 have the right sign, and their median error is 30%. That passed our marks, which were a median of 2.5%, nine in ten within 6%, four signs in five, and differences to 50%.", "Intensities weren't checked on surfaces. In 21 measured bands of 8 small gases, r²SCAN+rVV10's are a median 18% off, and lie between 0.7 and 1.6 times the measured ones, which are themselves unsure by 10 to 20%.", "On 10 structures, letting one more shell of atoms move moved the bands above 1200 cm⁻¹ by a median of under 0.1% (at most 0.9%), and moved or split the lower ones by a median 0.7% (at most 7.4%). The former's intensities of over 10 km/mol changed by a median of under 1% (at most 87%).", "On 10 structures, a cutoff of 800 eV with finer grids (or on a metal a finer k-mesh and semicore shells) moved the bands above 1200 cm⁻¹ by a median 0.4% (at most 0.9%), and moved or split the lower ones by a median 0.2% (at most 2.1%). The former's intensities of over 10 km/mol changed by a median 3% (at most 25%).", "Wavenumbers are unscaled, and are for this one structure at rest, with its periodic images moving in phase. Overtones, Fermi resonances, line widths, temperature, other conformers and sites, and coupling to groups that are held are all left out."], "on_this_surface": {"moving_atoms": "Al₆N₁₂H₁₈", "modes_given": "53 of 108", "bands": [{"assignment": "antisymmetric N–H stretch of weakly hydrogen-bonded NH₂ on Al", "at": "N97 N100 N103 N106 N109 N112", "modes": 6, "harmonic_per_cm": {"r²SCAN+rVV10": 3553, "rev-vdW-DF2": 3445, "PBEsol": 3466}, "range_per_cm": [3553, 3557], "with_anharmonicity_per_cm": 3393, "harmonic_with_D_per_cm": 2611, "normal_intensity_km_per_mol": {"r²SCAN+rVV10": 1.7, "rev-vdW-DF2": 1.7, "PBEsol": 4.1}, "in_plane_intensity_km_per_mol": {"PBEsol": 140}, "bond_Å": {"r²SCAN+rVV10": 1.013, "rev-vdW-DF2": 1.023, "PBEsol": 1.024}, "force_constant_eV_per_Å2": 41.3}, {"assignment": "symmetric N–H stretch of weakly hydrogen-bonded NH₂ on Al", "at": "N97 N100 N103 N106 N109 N112", "modes": 6, "harmonic_per_cm": {"r²SCAN+rVV10": 3439, "rev-vdW-DF2": 3329, "PBEsol": 3303}, "range_per_cm": [3439, 3455], "with_anharmonicity_per_cm": 3274, "harmonic_with_D_per_cm": 2493, "normal_intensity_km_per_mol": {"r²SCAN+rVV10": 1.5, "rev-vdW-DF2": 1.2, "PBEsol": 0.9}, "in_plane_intensity_km_per_mol": {"PBEsol": 1200}, "bond_Å": {"r²SCAN+rVV10": 1.016, "rev-vdW-DF2": 1.025, "PBEsol": 1.029}, "force_constant_eV_per_Å2": 40.3, "hydrogen_bond": "2.23 Å from H to N"}, {"assignment": "N–H stretch of weakly hydrogen-bonded NH on three Al", "at": "N91 N92 N93 N94 N95 N96", "modes": 6, "harmonic_per_cm": {"r²SCAN+rVV10": 3297, "rev-vdW-DF2": 3178, "PBEsol": 3146}, "range_per_cm": [3291, 3297], "with_anharmonicity_per_cm": 3123, "harmonic_with_D_per_cm": 2408, "normal_intensity_km_per_mol": {"r²SCAN+rVV10": 96, "rev-vdW-DF2": 110, "PBEsol": 140}, "in_plane_intensity_km_per_mol": {"PBEsol": 1700}, "bond_Å": {"r²SCAN+rVV10": 1.03, "rev-vdW-DF2": 1.04, "PBEsol": 1.044}, "force_constant_eV_per_Å2": 36.0, "hydrogen_bond": "2.24 Å from H to N"}, {"assignment": "scissor of NH₂ on Al", "at": "N97 N100 N103 N106 N109 N112", "modes": 6, "harmonic_per_cm": {"r²SCAN+rVV10": 1560, "rev-vdW-DF2": 1518, "PBEsol": 1489}, "range_per_cm": [1560, 1593], "harmonic_with_D_per_cm": 1154, "normal_intensity_km_per_mol": {"r²SCAN+rVV10": 110, "rev-vdW-DF2": 97, "PBEsol": 98}, "in_plane_intensity_km_per_mol": {"PBEsol": 8.1}}, {"assignment": "bend of NH on three Al", "at": "N91 N92 N93 N94 N95 N96", "modes": 12, "harmonic_per_cm": {"r²SCAN+rVV10": 958, "rev-vdW-DF2": 950, "PBEsol": 953}, "range_per_cm": [938, 1036], "harmonic_with_D_per_cm": 708, "normal_intensity_km_per_mol": {"r²SCAN+rVV10": 6.9, "rev-vdW-DF2": 3.7, "PBEsol": 2.0}, "in_plane_intensity_km_per_mol": {"PBEsol": 2500}}, {"assignment": "Al–N stretch of NH₂ on Al", "at": "N97 N100 N103 N106 N109 N112", "share_percent": 76, "modes": 1, "harmonic_per_cm": {"r²SCAN+rVV10": 766, "rev-vdW-DF2": 746, "PBEsol": 747}, "normal_intensity_km_per_mol": {"r²SCAN+rVV10": 140, "rev-vdW-DF2": 84, "PBEsol": 49}, "in_plane_intensity_km_per_mol": {"PBEsol": 370}, "bond_Å": {"r²SCAN+rVV10": 1.829, "rev-vdW-DF2": 1.844, "PBEsol": 1.843}, "force_constant_eV_per_Å2": 15.5}, {"assignment": "rock of NH₂ on Al", "at": "N97 N100 N103 N106 N109 N112", "share_percent": 65, "modes": 6, "harmonic_per_cm": {"r²SCAN+rVV10": 731, "rev-vdW-DF2": 726, "PBEsol": 729}, "range_per_cm": [731, 761], "normal_intensity_km_per_mol": {"r²SCAN+rVV10": 17, "rev-vdW-DF2": 59, "PBEsol": 85}, "in_plane_intensity_km_per_mol": {"PBEsol": 370}}, {"assignment": "antisymmetric Al–N stretch of NH on three Al", "at": "N91 N92 N93 N94 N95 N96", "modes": 9, "harmonic_per_cm": {"r²SCAN+rVV10": 656, "rev-vdW-DF2": 645, "PBEsol": 645}, "range_per_cm": [649, 684], "harmonic_with_D_per_cm": 617, "normal_intensity_km_per_mol": {"r²SCAN+rVV10": 2.8, "rev-vdW-DF2": 3.4, "PBEsol": 5.2}, "in_plane_intensity_km_per_mol": {"PBEsol": 3200}, "bond_Å": {"r²SCAN+rVV10": 1.89, "rev-vdW-DF2": 1.896, "PBEsol": 1.894}, "force_constant_eV_per_Å2": 9.4}, {"assignment": "torsion of NH₂ on Al", "at": "N97 N100 N103 N106 N109 N112", "share_percent": 34, "mixed_with": "rock of NH₂ on Al (20%); wag of NH₂ on Al (19%)", "modes": 1, "harmonic_per_cm": {"r²SCAN+rVV10": 616, "rev-vdW-DF2": 610, "PBEsol": 611}, "harmonic_with_D_per_cm": 465, "normal_intensity_km_per_mol": {"r²SCAN+rVV10": 8.9, "rev-vdW-DF2": 14, "PBEsol": 13}, "in_plane_intensity_km_per_mol": {"PBEsol": 96}}], "strongest_left_out_for_their_coupling": ["antisymmetric Al–N stretch of NH on three Al", "wag of NH₂ on Al", "skeletal bend at NH on three Al", "symmetric Al–N stretch of NH on three Al"], "agreement": "rev-vdW-DF2's wavenumbers lie a mean 2.1% below r²SCAN+rVV10's, and it agrees on the order of 9 of 9 pairs of bands 20 to 200 cm⁻¹ apart. PBEsol's wavenumbers lie a mean 2.4% below r²SCAN+rVV10's, and it agrees on the order of 9 of 9 pairs of bands 20 to 200 cm⁻¹ apart.", "positions_Å": "Al85 -2.12 7.30 16.29; Al86 -10.34 2.92 16.29; Al87 0.61 8.76 16.29; Al88 -7.60 4.38 16.29; Al89 3.35 10.23 16.29; Al90 -4.86 5.84 16.29; N91 -3.03 8.96 16.17; N92 -11.25 4.58 16.17; N93 -0.30 10.43 16.17; N94 -8.51 6.04 16.17; N95 2.44 11.89 16.17; N96 -5.77 7.50 16.17; N97 -1.74 6.81 18.01; H98 -0.78 6.96 18.31; H99 -2.34 7.08 18.78; N100 -9.95 2.42 18.01; H101 -10.55 2.69 18.78; H102 -8.99 2.57 18.31; N103 1.00 8.27 18.01; H104 1.96 8.42 18.30; H105 0.40 8.55 18.78; N106 -7.21 3.89 18.01; H107 -7.81 4.16 18.78; H108 -6.25 4.03 18.30; N109 3.74 9.74 18.01; H110 4.70 9.88 18.30; H111 3.14 10.01 18.78; N112 -4.48 5.35 18.01; H113 -3.51 5.49 18.30; H114 -5.07 5.63 18.78; H115 -3.24 9.32 17.12; H116 -11.46 4.94 17.12; H117 -0.50 10.78 17.12; H118 -8.72 6.40 17.12; H119 2.23 12.25 17.12; H120 -5.98 7.86 17.12"}, "run_times": ["r²SCAN+rVV10 relaxation in VASP, after a rough warm-up in PBEsol (144 atoms): 938 s on 32 vCPUs (AMD EPYC).", "r²SCAN+rVV10 force constants and dipole derivatives by finite differences in VASP, after a rough warm-up in PBEsol, 2 runs (144 atoms): 2,328 to 3,821 s each on 32 vCPUs (AMD EPYC).", "r²SCAN+rVV10 forces in two fields along the normal in VASP, after a rough warm-up in PBEsol (144 atoms): 685 s on 32 vCPUs (AMD EPYC).", "rev-vdW-DF2 relaxation in VASP, after a rough warm-up in PBEsol (144 atoms): 734 s on 16 vCPUs (AMD EPYC).", "rev-vdW-DF2 force constants and dipole derivatives by finite differences in VASP, after a rough warm-up in PBEsol, 2 runs (144 atoms): 1,991 to 2,675 s each on 16 vCPUs (AMD EPYC).", "rev-vdW-DF2 forces in two fields along the normal in VASP, after a rough warm-up in PBEsol (144 atoms): 557 s on 16 vCPUs (AMD EPYC).", "PBEsol relaxation in VASP, after a rough warm-up in PBEsol (144 atoms): 338 s on 16 vCPUs (Intel Xeon).", "PBEsol force constants and dipole derivatives by finite differences in VASP, after a rough warm-up in PBEsol, 2 runs (144 atoms): 1,511 to 1,843 s each on 16 vCPUs (AMD EPYC).", "PBEsol Born charges by perturbation theory in VASP, after a rough warm-up in PBEsol (144 atoms): 1,938 s on 16 vCPUs (AMD EPYC).", "PBEsol forces in two fields along the normal in VASP, after a rough warm-up in PBEsol (144 atoms): 433 s on 16 vCPUs (AMD EPYC)."]}